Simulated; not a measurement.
{"formula": "CuSb2Xe4F20", "space_group": "I-4", "property": "orbital make-up of the electronic states", "method": {"name": "r²SCAN+U+rVV10 (U = 3 eV on Cu), with Löwdin's projections of the states", "program": "our DFT code", "known_error": "In our tests on eleven compounds of Cr to Ni, VASP's U, which acts on other orbitals than our DFT code's, gave the d states 1 to 9 points more of the valence edge, in one made the lowest empty state another band's, and moved the d states' centre up by up to 0.4 eV and the anion's p down by up to 0.6 in the five where those were compared, while another choice of orbitals often changes a share by 10 to 60% of itself."}, "notes": ["Our DFT code projects the states on free atoms' orbitals, made orthogonal by Löwdin's method, and our own script averages over energy, so counts and shares are approximate.", "A shell's centre is the mean energy of the middle 80% of its filled states, over all its element's atoms, and its marks are the means around their 10% and 90% points. Its count includes its share of the bonds, so a formally empty shell has one too.", "What a shell has below the lowest energy that is counted, as in the 2s bands of N, O and F, is left out, so its count can be short.", "Energies are from the valence-band top, and states are counted down to −12 eV, or −17 for Sb 5s. A shell may have gaps between its marks, so its centre is a mean and needn't be a level. Weight in a distant band can pull a mark far out, and the centre too.", "The U lowers the filled states of the shell that it acts on and raises the empty ones, so these figures depend on its size.", "The shares of the highest filled and the lowest empty state are means over any states that are degenerate with them. Those within 0.3 eV can differ, since a flatter band nearby can outweigh that state.", "The rest of the states lies in shells that aren't named, such as most elements' outer s, or in no orbital, as between the atoms. Most metals' empty p shells aren't projected on, so their neighbours' counts and shares take in part of that weight.", "These states are calculated without spin–orbit coupling, which would split Sb 5p and Xe 5p.", "The remaining notes are on the crystal's structure and ground state.", "In our tests on five chlorides and bromides, the gap in r²SCAN with a U was up to 1.5 eV too narrow. We have tested no fluoride, whose gap may be several eV too narrow.", "With spin–orbit coupling a gap in r²SCAN+U+rVV10 is usually too narrow, so it needn't be nearer the real one than the gap without.", "r²SCAN+U+rVV10 can choose the wrong magnetic order, or give one to a crystal that really has none."], "caution": "The crystal's structure or ground state is in some doubt; see the notes after the results.", "structure": {"cell": {"a": 10.735, "c": 8.233}, "sites": [["Cu", "2a", 0, 0, 0], ["Sb", "2b", 0, 0, 0.5], ["Sb", "2c", 0, 0.5, 0.25], ["Xe", "8g", 0.1552, 0.2728, 0.8677], ["F", "4e", 0, 0, 0.267], ["F", "4f", 0, 0.5, 0.0192], ["F", "8g", 0.0263, 0.1765, 0.0164], ["F", "8g", 0.0507, 0.1683, 0.503], ["F", "8g", 0.117, 0.6316, 0.2557], ["F", "8g", 0.1365, 0.7682, 0.7755]], "relaxed_in": "r²SCAN+U+rVV10 (U = 3 eV on Cu)", "starting_structure": "a measured one from the Crystallography Open Database"}, "values": {"filled_shells": {"Cu 3d": {"electrons_per_atom": 9.1, "centre_eV": -2.6, "lower_mark_eV": -5.1, "upper_mark_eV": -0.7}, "Sb 5s": {"electrons_per_atom": 0.6, "centre_eV": -7.36, "lower_mark_eV": -7.7, "upper_mark_eV": -6.9}, "Sb 5p": {"electrons_per_atom": 0.8, "centre_eV": -4.09, "lower_mark_eV": -5.0, "upper_mark_eV": -2.5}, "Xe 5p": {"electrons_per_atom": 4.6, "centre_eV": -1.91, "lower_mark_eV": -5.3, "upper_mark_eV": -0.2}, "F 2p": {"electrons_per_atom": 5.6, "centre_eV": -2.35, "lower_mark_eV": -4.9, "upper_mark_eV": -0.8}}, "shares_within_0.3_eV_of_the_valence_band_top_percent": {"Xe 5p": 50, "F 2p": 43, "Cu 3d": 6, "the rest": 1}, "shares_within_0.3_eV_of_the_conduction_band_bottom_percent": {"Cu 3d": 67, "F 2p": 18, "Xe 5p": 11, "the rest": 4}, "shares_of_the_highest_filled_state_percent": {"Xe 5p": 49, "F 2p": 45, "Cu 3d": 5, "the rest": 1}, "shares_of_the_lowest_empty_state_percent": {"Cu 3d": 65, "F 2p": 18, "Xe 5p": 12, "the rest": 4}, "other_spins_edge_below_the_valence_band_top_eV": 0.02, "other_spins_edge_above_the_conduction_band_bottom_eV": 0.38, "top_and_bottom_have_opposite_spins": true}, "ground_state": {"method": "r²SCAN+U+rVV10", "program": "our DFT code", "energy_above_hull_meV_per_atom": 0, "magnetic_order": "ferromagnetic", "kind_of_order_is_decided_in_this_method": false}, "notes_on_the_results": {"notes": ["The remaining notes are on the crystal's structure and ground state.", "Its volume ends 7% smaller than in the measured structure from which it began. The calculation leaves out thermal and zero-point expansion.", "The magnetic order is undecided, since the lowest states are too close to rank with confidence. The spins lie 8.2 Å or more apart and hardly couple, so they would be paramagnetic at all but the lowest temperatures.", "The electrons with a U may settle in several states, and this is the lowest that a search found in this cell."]}, "run_times": {"this_property": ["Our DFT code, r²SCAN+U+rVV10 single point with density of states (27 atoms, 4×4×4 k-mesh, 9×9×9 k-mesh for the density of states, spin-polarised): 4.1 min on 16 vCPUs (AMD EPYC)."]}}